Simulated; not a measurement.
{"formula": "MgPdAg2", "space_group": "P4/mmm", "property": "orbital make-up of the electronic states", "method": {"name": "r²SCAN, with Löwdin's projections of the states", "program": "our DFT code", "known_error": "In our tests on 61 crystals, our DFT code and VASP agreed within 0.05 eV on a centre and 1 point on a share nine times in ten, but another choice of orbitals often changes a share by 10 to 60% of itself, and typically moves a centre by 0.1 eV, or by 0.3 for an early metal's d and 0.7 for a metal's p."}, "notes": ["Our DFT code projects the states on free atoms' orbitals, made orthogonal by Löwdin's method, and our own script averages over energy, so counts and shares are approximate.", "A shell's centre is the mean energy of the middle 80% of its filled states, over all its element's atoms, and its marks are the means around their 10% and 90% points. Its count includes its share of the bonds, so a formally empty shell has one too.", "Energies are from the Fermi level, and states are counted down to −12 eV. A shell may have gaps between its marks, so its centre is a mean and needn't be a level. Weight in a distant band can pull a mark far out, and the centre too.", "Densities of states are of both spins, and are converged to about 5%, except beside narrow peaks and in dips. Those at the Fermi level are averaged over about 0.1 eV, so beside a steep edge they take in its tail."], "caution": "Some of these results are doubtful; see the notes after them.", "structure": {"cell": {"a": 3.976, "c": 4.158}, "sites": [["Mg", "1a", 0, 0, 0], ["Pd", "1c", 0.5, 0.5, 0], ["Ag", "2e", 0, 0.5, 0.5]], "relaxed_in": "r²SCAN", "starting_structure": "a calculated one from the Alexandria database"}, "values": {"filled_shells": {"Pd 4d": {"electrons_per_atom": 9.6, "centre_eV": -2.82, "lower_mark_eV": -4.9, "upper_mark_eV": -1.9}, "Ag 4d": {"electrons_per_atom": 9.9, "centre_eV": -5.19, "lower_mark_eV": -6.2, "upper_mark_eV": -3.5}}, "states_at_the_fermi_level_per_eV_per_atom": 0.24, "mean_states_per_eV_per_atom_in_ranges_from_the_fermi_level": {"−1.5 to 0 eV": 0.24, "−0.3 to 0 eV": 0.21, "0 to 0.3 eV": 0.28, "0 to 1.5 eV": 0.3}, "shares_at_the_fermi_level_percent": {"Pd 4d": 12, "Ag 4d": 7, "the rest": 81}, "states_at_the_fermi_level_per_eV_per_atom_of_its_element": {"Pd 4d": 0.12, "Ag 4d": 0.033}}, "ground_state": {"method": "r²SCAN", "program": "our DFT code", "energy_above_hull_meV_per_atom": 41, "magnetic_order": "none"}, "notes_on_the_results": {"notes": ["Within 1.5 eV of the Fermi level the density of states, per eV and atom and averaged over about 0.1 eV, is highest (0.43) at the lower end of that range. Within 1.5 eV of the Fermi level it is lowest (0.18) at −0.35 eV.", "The rest of the states lies in shells that aren't named, such as most elements' outer s, or in no orbital, as between the atoms. At the Fermi level it is so large that the named shells are a poor description. Most metals' empty p shells aren't projected on, so their neighbours' counts and shares take in part of that weight."]}, "run_times": {"this_property": ["Our DFT code, r²SCAN single point with density of states (4 atoms, 9×9×9 k-mesh, 4,624-point k-mesh for the density of states): 24 s on 4 vCPUs (AMD EPYC)."]}}